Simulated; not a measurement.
{"material": "amorphous Sb₂₂Si₁₁Te₅₈.₃S₈.₇", "family": "chalcogenide glasses", "design": {"Ge": 0, "As": 0, "Sb": 22, "Si": 11, "Ga": 0, "chalcogens": {"Te": 87, "S": 13}}, "nominal_atomic_percent": {"Sb": 22, "Si": 11, "Te": 58.29, "S": 8.71}, "method": "One small cell of this glass, which a learned potential quenched from the melt. r²SCAN-D3 in the DFT code relaxed the atoms without spin, in a cell whose volume the potential had set, and HSE06 was run on the result. A gap lies between a cell's highest filled and lowest empty levels at Γ. The gap without tail states leaves about four orbitals per hundred atoms out of each band. The formation energy is from the elements' crystals, with no correction. The quench is many orders of magnitude faster than any real melt's, and the glass has no hydrogen or pores, so a deposited film may be denser or lighter. This composition may crystallise or unmix when it is really melted. In tests r²SCAN-D3 lowered the potential's resting cells by 20 to 75 meV/atom, so the potential's structures are approximate. No glass with Sb and without Ge was compared with measurements. In such selenides this potential has given Sb four Se at 2.72 Å, where measured Ge–Ga–Sb–Se glasses have three at 2.58 Å, so this network may be its artefact.", "check_against_measurements": "None of these values has been checked against measurements.", "atoms_in_the_cell": {"S": 7, "Sb": 18, "Si": 9, "Te": 47}, "shows_crystalline_order": false, "formation_energy_ev_per_atom": -0.059, "r2scan_gap_ev": 0.798, "r2scan_gap_without_tail_states_ev": 1.285, "hse06_gap_ev": 1.092, "hse06_gap_without_tail_states_ev": 1.634, "relaxation": {"converged": true, "steps": 29, "energy_change_ev": -3.116, "largest_force_left_ev_per_angstrom": 0.043}, "structure_from_the_learned_potential": {"cubic_cell_side_angstrom": 14.109, "positions_angstrom": {"S": [[1.816, 13.167, 11.488], [9.635, 1.013, 11.071], [13.904, 7.19, 2.404], [8.93, 13.18, 2.619], [13.954, 2.561, 7.655], [11.219, 6.158, 0.237], [3.58, 11.381, 13.614]], "Sb": [[2.459, 13.143, 9.088], [9.337, 0.428, 4.756], [5.027, 5.586, 0.456], [13.57, 2.217, 2.353], [6.437, 0.135, 5.146], [8.915, 3.559, 10.37], [9.944, 9.858, 9.626], [3.291, 6.917, 10.561], [8.441, 8.001, 0.16], [5.403, 1.609, 10.348], [1.728, 13.035, 3.625], [12.867, 9.435, 13.068], [13.257, 6.268, 12.887], [12.006, 1.398, 9.954], [13.487, 7.811, 9.259], [9.598, 6.713, 5.521], [12.236, 3.36, 5.956], [3.955, 3.94, 7.17]], "Si": [[3.79, 12.977, 12.218], [7.107, 10.293, 6.885], [8.027, 0.674, 1.592], [4.963, 9.755, 13.281], [4.75, 10.431, 4.537], [0.243, 0.763, 6.559], [10.579, 0.739, 13.02], [13.51, 9.279, 2.858], [11.786, 6.849, 2.167]], "Te": [[5.791, 9.449, 10.928], [4.477, 12.357, 2.954], [6.332, 1.862, 7.47], [6.368, 1.981, 2.986], [7.254, 9.873, 4.4], [10.065, 2.015, 7.458], [7.047, 13.853, 13.574], [8.013, 4.239, 12.942], [10.681, 4.976, 3.444], [2.645, 8.034, 8.029], [1.039, 5.099, 10.519], [5.446, 5.329, 5.06], [3.021, 8.687, 3.929], [2.726, 1.84, 9.461], [10.948, 9.135, 2.902], [0.577, 3.914, 4.273], [7.901, 4.528, 6.167], [7.071, 6.887, 11.998], [11.599, 5.809, 7.273], [5.226, 5.114, 9.43], [12.851, 0.304, 4.491], [11.97, 9.713, 7.69], [3.44, 7.911, 0.006], [13.84, 12.978, 8.162], [7.016, 6.589, 2.151], [13.038, 1.058, 12.697], [4.534, 1.023, 13.434], [1.05, 4.832, 0.571], [1.676, 5.79, 6.76], [2.199, 3.429, 12.606], [7.911, 8.219, 8.058], [1.818, 0.913, 1.635], [8.264, 12.33, 7.949], [11.088, 7.502, 10.884], [5.524, 12.796, 10.356], [10.079, 12.417, 13.567], [9.89, 2.27, 0.821], [3.382, 4.812, 2.684], [10.324, 12.256, 6.085], [0.13, 10.911, 1.096], [11.776, 11.708, 11.472], [0.817, 9.428, 11.163], [4.643, 10.933, 7.008], [6.888, 10.286, 0.691], [2.647, 0.636, 5.739], [11.644, 4.116, 10.711], [0.672, 9.785, 5.018]]}}, "structure_relaxed_by_dft": {"cubic_cell_side_angstrom": 14.109, "positions_angstrom": {"S": [[1.774, 13.233, 11.523], [9.797, 1.007, 11.425], [0.0, 6.996, 2.862], [8.635, 13.08, 2.753], [13.55, 2.487, 6.937], [12.24, 6.106, 0.108], [3.866, 11.436, 13.543]], "Sb": [[2.284, 13.393, 9.059], [9.155, 0.345, 4.822], [5.197, 5.665, 0.327], [13.025, 1.198, 1.863], [6.352, 14.021, 5.508], [8.98, 3.194, 10.512], [9.958, 9.964, 9.577], [3.264, 7.055, 10.607], [8.499, 7.711, 13.905], [5.293, 1.817, 9.995], [1.718, 12.745, 3.534], [12.676, 9.661, 13.214], [0.612, 6.539, 13.846], [12.42, 1.998, 9.23], [13.269, 7.685, 9.598], [9.636, 7.112, 5.404], [11.536, 3.481, 5.115], [3.958, 4.221, 6.859]], "Si": [[3.772, 13.061, 12.164], [7.007, 10.208, 6.977], [7.746, 0.627, 1.783], [5.073, 9.773, 12.868], [4.685, 10.269, 4.574], [14.026, 0.421, 6.384], [10.688, 1.154, 13.346], [13.846, 9.176, 2.921], [12.098, 6.827, 2.102]], "Te": [[4.974, 9.445, 10.389], [4.501, 12.211, 3.025], [6.542, 2.041, 7.454], [6.128, 1.836, 3.285], [7.185, 9.774, 4.486], [9.9, 1.822, 7.961], [7.04, 14.02, 13.567], [8.244, 4.239, 13.284], [10.267, 5.395, 3.103], [2.015, 7.915, 8.138], [0.74, 5.117, 11.326], [5.491, 6.078, 5.322], [3.048, 8.353, 4.114], [2.519, 2.119, 9.258], [11.322, 9.199, 2.684], [13.895, 3.372, 3.498], [7.959, 4.933, 6.101], [7.088, 6.456, 11.848], [11.877, 5.865, 6.596], [5.007, 5.186, 9.314], [12.714, 13.489, 4.521], [12.085, 9.492, 7.756], [3.674, 8.075, 0.048], [13.635, 13.063, 8.412], [6.961, 6.908, 2.066], [12.95, 2.178, 13.241], [4.469, 0.948, 13.657], [1.639, 4.032, 0.879], [1.432, 5.555, 6.885], [2.794, 3.415, 12.4], [8.084, 8.256, 8.207], [1.564, 0.416, 1.335], [8.058, 12.296, 7.891], [10.849, 7.901, 11.304], [5.411, 13.008, 10.234], [10.62, 12.841, 0.015], [9.613, 2.308, 1.242], [3.645, 4.931, 2.696], [10.366, 12.313, 6.197], [0.782, 10.444, 1.075], [12.105, 12.071, 11.918], [0.658, 9.348, 11.337], [4.51, 10.721, 7.056], [7.404, 10.325, 13.644], [2.358, 0.423, 5.727], [11.485, 4.449, 10.404], [0.84, 9.717, 5.175]]}}, "run_times": ["a learned potential's quench at 0.5 K/ps in LAMMPS, 4 melts to a run, 4 runs (400 to 401 atoms): 6,726 to 6,782 s each on 4 vCPUs (AMD EPYC).", "a learned potential's quench of 6 small cells in LAMMPS (81 atoms): 266 s on 4 vCPUs (AMD EPYC).", "r²SCAN-D3 relaxation, 6 runs (81 to 82 atoms): 93 to 525 s each on 16 vCPUs (AMD EPYC, Intel Xeon).", "r²SCAN-D3 single point, 6 runs (81 to 82 atoms): 10 to 23 s each on 16 vCPUs (AMD EPYC, Intel Xeon).", "HSE06 single point, 6 runs (81 to 82 atoms): 46 to 59 s each on 16 vCPUs (AMD EPYC, Intel Xeon)."]}